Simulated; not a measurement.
{"material": "amorphous SiO₂/largely crystalline HfO₂ with an oxide layer of 75% Ti and 25% Yb", "family": "dipole layers between amorphous silica and largely crystalline hafnia", "design": {"dopant": "Ti", "codopant": "Yb", "share": 25}, "added_cations_1e14_per_cm2": {"Ti": 5.44, "Yb": 1.81}, "method": "Learned potentials made this structure. NEP89 quenched the two films, and PET-MAD relaxed them, and then, with every mass set to 25 u, melted the middle of the stack at 5000 K, held it at 3200 K for 4.5 ps, cooled it to 1400 K in 9 ps and then to 100 K, and relaxed it. r²SCAN in VASP at 420 eV (PAW, Γ point, dipole correction) then relaxed it for up to 12 steps, towards 0.12 eV/Å. Atoms tagged 0 stayed where the potentials put them, and those tagged 2 moved as one body. A threshold shift is the vacuum step of a blank, which is the same stack with a layer of HfO₂, less this stack's. The learned potential is poor for open 4f shells, so it melted Lu in place of Yb, and only the DFT relaxation tells the two apart. There Yb is trivalent, with its 4f electrons held in the core, so their levels are left out of the gap. Our DFT code has no PAW file of Eu, Gd or Yb with 4f in the core, so VASP calculated these cells. The undoped ones are our DFT code's.", "check_against_measurements": "This method missed its check: for six elements, differences between mean shifts were 0.32 V off, where 0.25 was allowed and predicting no change gives 0.44. That supports a large change's direction, and not its size. The other quantities are unchecked. Measured with Ti alone, in other stacks: about +0.25 V for 1 nm of its oxide (Maeng et al., Applied Physics Letters 96, 082905, 2010). No measured shift was compared for Yb.", "limits": "There is no silicon channel, gate metal or fixed charge, and the layer was put at the interface by hand. The potentials have no explicit long-range electrostatics. PET-MAD's energies favour large dipoles more than r²SCAN's do, so it probably exaggerates differences between layers. The slab's free faces can set its gap. The melt's height is fixed by an assumed volume for each oxide, which the added thickness mostly repeats.", "note": "This is one small glass. Its step scatters from glass to glass by 0.6 to 1.2 V, depending on the layer, so only the mean of many is a prediction. A state's shares are of its weight inside VASP's PAW spheres, and another division would give other shares.", "zero_of_the_shifts": "The blank only adds HfO₂ to HfO₂, which should shift nothing, yet its vacuum step lies 0.26 ± 0.05 V from that of the stack with no layer, for an unknown cause. So the zero of these shifts is unsure by about that much, and those from the blank were mostly more negative than the measured ones. This layer's mean shift is negative from the blank and positive from the stack with no layer, so the calculation doesn't show which way it moves a threshold.", "threshold_shift_of_all_cells_V": {"mean": -0.087, "standard_error": 0.07, "cells": 126, "mean_from_the_stack_with_no_layer": 0.182}, "r2SCAN": {"vacuum_step_hafnia_less_silica_eV": -0.567, "slab_gap_eV": 2.663, "highest_filled_state_shares": {"Si": 0.0, "O": 0.91, "Hf": 0.08, "Ti": 0.0, "Yb": 0.01}, "lowest_empty_state_shares": {"Si": 0.0, "O": 0.08, "Hf": 0.01, "Ti": 0.91, "Yb": 0.01}, "threshold_shift_V": -0.961, "largest_force_left_eV_per_angstrom": 0.083, "dopants": {"Ti": {"effective_coordination_number": 4.37, "oxygen_bond_angstrom": 1.877, "share_of_its_oxygens_on_Si": 0.39, "share_of_its_oxygens_on_Hf": 0.48}, "Yb": {"effective_coordination_number": 5.59, "oxygen_bond_angstrom": 2.218, "share_of_its_oxygens_on_Si": 0.09, "share_of_its_oxygens_on_Hf": 0.73}}, "Si_O_Si_bridges": 42, "oxygens_on_one_Si": 12, "O_O_bonds": 0}, "structure_from_the_learned_potentials": {"cell_angstrom": [10.5, 10.5, 29.0], "elements": "Si O O O O O O O O O Si O Si O O Si Si Si O O O O Si O O O O O Si O O Si O O O Si Si O O O O O O O O Si O Si O O Si Si Si O Si Si Si Si O O Si O O Si O O O Si O O Si O O O Hf Hf Hf O O Hf Hf O O O O Hf O O O Hf O O Hf O O O Hf O O Hf Hf Hf O Hf O O O O Hf O Hf O O O Hf Hf O O O O Hf O Hf O Hf O O O O Hf O O O O O O O Hf O O O O Hf Hf Ti O O O Ti Yb O O O O Ti O Ti O Ti O O O O O O Yb Ti", "tags": "10111111100010110000100100100100111111000100100010111111100011001100011121121111111122221112121212122121122122222111212221212212122211211121122211111111111111111111111", "positions_angstrom": [[5.048, 3.872, 10.999], [1.604, 3.578, 8.63], [8.647, 1.689, 9.899], [1.962, 4.402, 11.18], [10.311, 5.72, 10.761], [7.937, 9.659, 9.812], [1.015, 2.646, 20.141], [4.793, 5.469, 10.737], [5.247, 9.36, 10.518], [5.848, 6.997, 8.993], [1.526, 3.075, 7.097], [8.261, 9.441, 5.366], [7.599, 2.124, 11.117], [1.726, 1.472, 7.031], [0.414, 5.181, 13.271], [0.84, 8.287, 12.573], [8.939, 3.014, 6.012], [4.393, 4.19, 7.039], [9.164, 0.213, 7.489], [5.529, 4.785, 5.98], [3.878, 9.623, 15.992], [5.599, 0.946, 6.194], [9.341, 0.075, 5.871], [9.871, 8.076, 11.836], [7.541, 5.536, 7.55], [2.897, 3.779, 6.433], [3.416, 9.591, 19.83], [0.413, 10.182, 5.609], [8.28, 0.438, 8.809], [1.75, 7.031, 11.984], [4.138, 5.215, 8.272], [7.196, 8.347, 5.998], [3.904, 3.093, 10.158], [7.045, 8.69, 12.184], [0.227, 10.456, 10.268], [1.01, 0.667, 11.566], [1.139, 9.381, 9.423], [7.399, 0.794, 14.352], [1.435, 9.415, 7.849], [3.192, 10.084, 5.961], [8.231, 4.339, 5.308], [6.741, 0.78, 11.481], [5.116, 2.912, 7.734], [6.744, 0.899, 8.524], [8.356, 6.927, 9.769], [7.1, 5.345, 5.99], [7.702, 2.66, 7.035], [7.386, 6.855, 8.494], [2.614, 9.723, 10.049], [7.171, 6.848, 5.31], [2.28, 3.211, 10.114], [4.502, 6.29, 9.384], [3.499, 0.681, 16.314], [6.527, 3.291, 10.626], [4.036, 9.186, 9.484], [9.789, 7.214, 10.434], [6.758, 9.747, 10.975], [1.708, 10.411, 6.593], [7.702, 8.119, 7.527], [9.097, 1.572, 5.22], [5.397, 4.588, 13.882], [2.208, 6.362, 15.655], [4.488, 10.1, 8.19], [6.295, 1.896, 7.332], [0.363, 7.962, 9.486], [8.513, 0.058, 17.528], [5.653, 8.899, 6.016], [4.717, 10.113, 6.581], [10.487, 3.394, 6.523], [1.833, 1.792, 10.731], [1.032, 5.543, 11.805], [3.561, 7.603, 9.352], [4.64, 5.921, 23.78], [9.94, 5.94, 16.239], [5.258, 5.999, 18.398], [6.079, 9.424, 22.253], [1.778, 0.91, 19.503], [3.477, 2.274, 19.842], [6.013, 0.485, 18.178], [7.589, 0.419, 19.555], [2.652, 7.666, 19.681], [6.636, 3.706, 14.553], [0.268, 1.058, 18.095], [6.358, 4.058, 18.446], [2.198, 5.923, 23.729], [0.828, 2.423, 22.248], [9.891, 9.423, 23.78], [4.964, 0.674, 21.962], [0.947, 9.379, 16.592], [5.761, 3.514, 16.545], [8.79, 9.339, 19.845], [10.213, 7.673, 21.965], [2.487, 8.182, 16.504], [4.965, 7.672, 21.966], [6.149, 9.564, 20.227], [10.214, 4.174, 21.964], [10.229, 9.421, 18.167], [2.198, 2.424, 23.721], [4.312, 4.411, 15.088], [8.744, 4.172, 23.357], [6.082, 2.423, 22.258], [7.84, 3.972, 19.671], [9.891, 5.922, 23.78], [7.813, 7.554, 19.696], [1.279, 7.534, 18.198], [4.964, 4.172, 21.966], [2.24, 0.671, 21.766], [7.52, 2.334, 16.534], [0.829, 5.924, 22.254], [2.198, 9.427, 23.726], [3.492, 4.171, 23.354], [7.449, 2.426, 23.736], [7.492, 4.168, 21.773], [6.224, 2.08, 20.223], [2.555, 4.124, 19.642], [10.452, 5.807, 18.339], [7.492, 0.678, 21.773], [0.891, 9.566, 19.921], [7.491, 7.673, 21.772], [4.639, 9.422, 23.777], [3.492, 0.671, 23.351], [8.654, 2.125, 19.343], [6.078, 5.922, 22.256], [9.795, 2.172, 15.414], [3.493, 7.671, 23.355], [7.449, 9.426, 23.726], [6.6, 7.571, 18.119], [2.242, 4.174, 21.767], [3.689, 5.849, 19.836], [8.743, 7.672, 23.356], [9.892, 2.422, 23.777], [10.213, 0.672, 21.962], [1.108, 5.832, 20.102], [6.362, 6.0, 20.148], [4.64, 2.42, 23.78], [1.559, 4.561, 17.837], [1.669, 3.65, 15.123], [4.7, 0.638, 19.634], [7.449, 5.924, 23.728], [0.537, 1.542, 12.87], [8.885, 5.769, 19.71], [2.241, 7.672, 21.771], [0.829, 9.423, 22.252], [8.744, 0.672, 23.356], [2.666, 4.694, 16.207], [8.286, 2.624, 12.515], [5.86, 6.112, 13.539], [6.223, 5.556, 16.524], [0.96, 2.074, 14.605], [6.634, 0.065, 16.205], [2.244, 1.079, 15.348], [4.009, 4.31, 17.6], [9.193, 7.598, 18.0], [4.857, 3.766, 12.603], [8.06, 2.346, 14.37], [1.458, 9.766, 12.371], [9.281, 2.15, 17.495], [9.343, 3.956, 17.973], [10.353, 6.357, 14.554], [8.548, 6.736, 14.18], [4.828, 1.614, 16.05], [6.82, 8.471, 15.185], [3.106, 0.8, 17.893], [3.813, 7.483, 17.907], [0.616, 7.993, 14.157], [7.796, 6.909, 16.414], [6.992, 7.58, 13.61]]}, "structure_after_r2SCAN": {"cell_angstrom": [10.5, 10.5, 29.0], "elements": "Si O O O O O O O O O Si O Si O O Si Si Si O O O O Si O O O O O Si O O Si O O O Si Si O O O O O O O O Si O Si O O Si Si Si O Si Si Si Si O O Si O O Si O O O Si O O Si O O O Hf Hf Hf O O Hf Hf O O O O Hf O O O Hf O O Hf O O O Hf O O Hf Hf Hf O Hf O O O O Hf O Hf O O O Hf Hf O O O O Hf O Hf O Hf O O O O Hf O O O O O O O Hf O O O O Hf Hf Ti O O O Ti Yb O O O O Ti O Ti O Ti O O O O O O Yb Ti", "tags": "10111111100010110000100100100100111111000100100010111111100011001100011121121111111122221112121212122121122122222111212221212212122211211121122211111111111111111111111", "positions_angstrom": [[5.004, 3.809, 10.935], [1.604, 3.578, 8.63], [8.642, 1.674, 9.906], [1.963, 4.325, 11.195], [10.332, 5.645, 10.686], [7.933, 9.632, 9.781], [0.647, 2.265, 19.989], [4.783, 5.419, 10.707], [5.238, 9.306, 10.506], [5.848, 6.997, 8.993], [1.526, 3.075, 7.097], [8.261, 9.441, 5.366], [7.546, 2.081, 11.097], [1.726, 1.472, 7.031], [0.292, 5.078, 13.2], [0.829, 8.187, 12.58], [8.939, 3.014, 6.012], [4.393, 4.19, 7.039], [9.164, 0.213, 7.489], [5.529, 4.785, 5.98], [3.517, 9.273, 15.844], [5.599, 0.946, 6.194], [9.341, 0.075, 5.871], [9.874, 7.978, 11.819], [7.541, 5.536, 7.55], [2.897, 3.779, 6.433], [3.028, 9.206, 19.655], [0.413, 10.182, 5.609], [8.28, 0.438, 8.809], [1.741, 6.929, 11.989], [4.138, 5.215, 8.272], [7.196, 8.347, 5.998], [3.866, 3.026, 10.089], [7.049, 8.606, 12.126], [0.182, 10.386, 10.201], [0.937, 0.572, 11.512], [1.139, 9.32, 9.409], [7.142, 0.539, 14.196], [1.435, 9.415, 7.849], [3.192, 10.084, 5.961], [8.231, 4.339, 5.308], [6.696, 0.727, 11.423], [5.116, 2.912, 7.734], [6.744, 0.899, 8.524], [8.365, 6.894, 9.753], [7.1, 5.345, 5.99], [7.702, 2.66, 7.035], [7.386, 6.855, 8.494], [2.604, 9.701, 10.04], [7.171, 6.848, 5.31], [2.248, 3.146, 10.112], [4.5, 6.283, 9.381], [3.198, 0.338, 16.181], [6.487, 3.24, 10.57], [4.028, 9.172, 9.476], [9.807, 7.145, 10.405], [6.754, 9.689, 10.946], [1.708, 10.411, 6.593], [7.702, 8.119, 7.527], [9.097, 1.572, 5.22], [5.216, 4.438, 13.846], [1.762, 6.044, 15.536], [4.488, 10.1, 8.19], [6.295, 1.896, 7.332], [0.392, 7.89, 9.464], [8.188, -0.271, 17.413], [5.653, 8.899, 6.016], [4.717, 10.113, 6.581], [10.487, 3.394, 6.523], [1.774, 1.736, 10.738], [1.004, 5.457, 11.785], [3.554, 7.59, 9.33], [4.234, 5.538, 23.612], [9.628, 5.579, 16.124], [4.914, 5.66, 18.25], [5.673, 9.041, 22.085], [1.428, 0.537, 19.37], [3.101, 1.91, 19.698], [5.669, 0.116, 18.027], [7.207, 0.061, 19.427], [2.291, 7.282, 19.528], [6.387, 3.47, 14.516], [-0.065, 0.697, 17.977], [6.036, 3.695, 18.311], [1.792, 5.54, 23.561], [0.422, 2.04, 22.08], [9.485, 9.04, 23.612], [4.558, 0.291, 21.794], [0.588, 9.062, 16.527], [5.45, 3.182, 16.43], [8.398, 8.975, 19.707], [9.807, 7.29, 21.797], [2.108, 7.875, 16.356], [4.559, 7.289, 21.799], [5.757, 9.207, 20.07], [9.808, 3.791, 21.796], [9.862, 9.045, 18.078], [1.792, 2.04, 23.553], [4.039, 4.226, 14.96], [8.339, 3.788, 23.189], [5.676, 2.039, 22.09], [7.507, 3.623, 19.532], [9.485, 5.539, 23.612], [7.448, 7.184, 19.558], [0.919, 7.176, 18.067], [4.558, 3.788, 21.798], [1.834, 0.287, 21.598], [7.189, 1.984, 16.418], [0.424, 5.54, 22.086], [1.792, 9.043, 23.559], [3.086, 3.787, 23.186], [7.043, 2.042, 23.568], [7.086, 3.785, 21.605], [5.827, 1.68, 20.063], [2.196, 3.748, 19.524], [10.102, 5.433, 18.21], [7.086, 0.295, 21.605], [0.511, 9.206, 19.791], [7.085, 7.289, 21.604], [4.233, 9.039, 23.609], [3.086, 0.288, 23.184], [8.281, 1.761, 19.237], [5.673, 5.538, 22.088], [9.503, 1.856, 15.37], [3.087, 7.288, 23.187], [7.043, 9.043, 23.559], [6.268, 7.203, 17.973], [1.836, 3.791, 21.6], [3.322, 5.472, 19.674], [8.338, 7.289, 23.188], [9.487, 2.038, 23.609], [9.807, 0.289, 21.794], [0.732, 5.44, 19.955], [5.987, 5.644, 19.995], [4.234, 2.037, 23.612], [1.249, 4.226, 17.702], [1.398, 3.348, 14.991], [4.328, 0.256, 19.457], [7.043, 5.541, 23.561], [0.294, 1.377, 12.766], [8.52, 5.416, 19.569], [1.836, 7.289, 21.603], [0.423, 9.04, 22.084], [8.339, 0.289, 23.188], [2.368, 4.389, 16.102], [8.163, 2.552, 12.53], [5.774, 5.944, 13.546], [5.926, 5.214, 16.432], [0.659, 1.775, 14.537], [6.372, -0.198, 16.067], [1.938, 0.751, 15.226], [3.705, 3.948, 17.444], [8.851, 7.235, 17.88], [4.747, 3.657, 12.516], [7.801, 2.103, 14.328], [1.413, 9.673, 12.316], [8.964, 1.762, 17.408], [9.017, 3.596, 17.887], [10.284, 6.187, 14.552], [8.472, 6.668, 14.099], [4.517, 1.282, 15.898], [6.624, 8.244, 15.115], [2.79, 0.447, 17.757], [3.441, 7.089, 17.728], [0.62, 7.863, 14.161], [7.495, 6.567, 16.277], [6.908, 7.44, 13.518]]}, "run_times": ["melt and quench of 2 cells with the learned potential PET-MAD, 64 runs (167 atoms): 2,597 to 5,814 s each on 4 vCPUs (AMD EPYC, Intel Xeon).", "r²SCAN relaxation in VASP, 128 runs (167 atoms): 1,083 to 16,173 s each on 16 vCPUs (AMD EPYC, Intel Xeon).", "HSE06 single point in VASP, 4 runs (167 atoms): 1,856 to 2,210 s each on 16 vCPUs (AMD EPYC, Intel Xeon)."]}